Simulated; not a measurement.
{"series": "Capture at the levels of Cl_O–N_O in α-Al₂O₃", "what_changes": "the charge", "about": "These values are gathered from the members' own records, and the series may have further members that aren't given here. A pair of members is compared in the methods that have both. The methods disagree on it if two put it in opposite orders, each by more than any stated margin, and it's otherwise too close to tell if one is within that margin. Signs are counted likewise. A percentage is null where the mean size is within the margin. Agreement between methods doesn't show that they're right.", "quantities": [{"quantity": "the level above the valence band, in eV", "methods_and_checks": ["DFT, in supercells of 120 to 224 sites, with the screened hybrid HSE06, r²SCAN with 1/ε∞ of exact exchange (DD-r²SCAN), the middle-range hybrid HISS and plain r²SCAN. Each has its own band edges and its own curves, along the line between the two charges' minima. A small v is a vacancy. HSE06's levels passed their lab check, missing 55 measured ones, mostly in Si, Ge and GaN, by 0.13 eV on average (10% of the gap), while HISS's and r²SCAN's failed it. HSE06's differences within a host missed by 0.14 eV, nearly their own mean size, its only three in oxides were about 0.4 eV too shallow, and no gate oxide or silicon nitride was checked."], "members": [{"member": "(+2/+1)", "note": "Its own record has further notes.", "HSE06": 1.12, "DD-r²SCAN": 1.89, "HISS": 1.58, "r²SCAN": 0.18}, {"member": "(+1/0)", "note": "Its own record has further notes.", "HSE06": 2.66, "DD-r²SCAN": 3.86, "HISS": 3.36, "r²SCAN": 1.94}], "agreement": {"margin": 0.03, "all methods": {"on_each_member's_sign": {"disagree": 0}, "on_each_pair's_order": {"disagree": 0}}, "DD-r²SCAN against HSE06": {"on_each_member's_sign": {"disagree": 0}, "on_each_pair's_order": {"disagree": 0}, "mean_difference": 0.985, "mean_absolute_difference_as_percent_of_the_mean_size": 52.1, "mean_absolute_difference_in_changes_between_members_as_percent_of_their_mean_size": 27.9}, "HISS against HSE06": {"on_each_member's_sign": {"disagree": 0}, "on_each_pair's_order": {"disagree": 0}, "mean_difference": 0.58, "mean_absolute_difference_as_percent_of_the_mean_size": 30.7, "mean_absolute_difference_in_changes_between_members_as_percent_of_their_mean_size": 15.6}, "r²SCAN against HSE06": {"on_each_member's_sign": {"disagree": 0}, "on_each_pair's_order": {"disagree": 0}, "mean_difference": -0.83, "mean_absolute_difference_as_percent_of_the_mean_size": 43.9, "mean_absolute_difference_in_changes_between_members_as_percent_of_their_mean_size": 14.3}}}, {"quantity": "the mean of the two charges' relaxation energies, in eV", "methods_and_checks": ["DFT, in supercells of 120 to 224 sites, with the screened hybrid HSE06, r²SCAN with 1/ε∞ of exact exchange (DD-r²SCAN), the middle-range hybrid HISS and plain r²SCAN. Each has its own band edges and its own curves, along the line between the two charges' minima. A small v is a vacancy. These missed their lab check: 20 in HSE06, mostly in GaN, were too large by 0.17 eV on average (53% of their mean), as an offset and not a factor, though changes within a host were good to 28%."], "members": [{"member": "(+2/+1)", "note": "Its own record has further notes.", "HSE06": 2.71, "DD-r²SCAN": 2.99, "HISS": 3.07, "r²SCAN": 2.3}, {"member": "(+1/0)", "note": "Its own record has further notes.", "HSE06": 1.42, "DD-r²SCAN": 1.52, "HISS": 1.52, "r²SCAN": 1.36}], "agreement": {"margin": 0.03, "all methods": {"on_each_member's_sign": {"disagree": 0}, "on_each_pair's_order": {"disagree": 0}}, "DD-r²SCAN against HSE06": {"on_each_member's_sign": {"disagree": 0}, "on_each_pair's_order": {"disagree": 0}, "mean_absolute_difference_as_percent_of_the_mean_size": 9.2, "mean_absolute_difference_in_changes_between_members_as_percent_of_their_mean_size": 14.0}, "HISS against HSE06": {"on_each_member's_sign": {"disagree": 0}, "on_each_pair's_order": {"disagree": 0}, "mean_difference": 0.23, "mean_absolute_difference_as_percent_of_the_mean_size": 11.1, "mean_absolute_difference_in_changes_between_members_as_percent_of_their_mean_size": 20.2}, "r²SCAN against HSE06": {"on_each_member's_sign": {"disagree": 0}, "on_each_pair's_order": {"disagree": 0}, "mean_difference": -0.235, "mean_absolute_difference_as_percent_of_the_mean_size": 11.4, "mean_absolute_difference_in_changes_between_members_as_percent_of_their_mean_size": 27.1}}}, {"quantity": "the classical barrier to capturing a hole, in eV, where the level is in the gap and the curves give one under 2.5", "methods_and_checks": ["DFT, in supercells of 120 to 224 sites, with the screened hybrid HSE06, r²SCAN with 1/ε∞ of exact exchange (DD-r²SCAN), the middle-range hybrid HISS and plain r²SCAN. Each has its own band edges and its own curves, along the line between the two charges' minima. A small v is a vacancy. These missed their lab check: half of 16 in HSE06 were 0.12 to 2.3 eV where the measured activation energy is under 0.09, so a high one doesn't show that the real capture is slow."], "members": [{"member": "(+2/+1)", "note": "Its own record has further notes.", "DD-r²SCAN": 0.03}, {"member": "(+1/0)", "note": "Its own record has further notes. r²SCAN's rests on an extended curve.", "r²SCAN": 0.08}]}]}